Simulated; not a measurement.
{"formula": "MgZrAu6", "space_group": "C2/m", "property": "band gap", "method": {"name": "HSE06, without phonons or spin–orbit coupling", "program": "dft", "known_error": "In our tests HSE06 closed several narrow gaps, of up to 0.3 eV, and an optical one of 0.75 eV. A zero can also be false where the real crystal has a lower symmetry."}, "values": {"band_gap_eV": 0.0, "band_gap_with_spin_orbit_eV": null}, "structure": {"cell": {"a": 9.161, "b": 4.191, "c": 8.342, "beta": 117.13}, "sites": [["Mg", "2a", 0, 0, 0], ["Zr", "2c", 0, 0, 0.5], ["Au", "4i", 0.2499, 0, 0.3745], ["Au", "4i", 0.2504, 0, 0.8762], ["Au", "4i", 0.4988, 0, 0.2485]], "relaxed_in": "r²SCAN", "starting_structure": "a calculated one from the Alexandria database"}, "ground_state": {"method": "r²SCAN", "program": "dft", "energy_above_hull_meV_per_atom": 32, "band_gap_eV": 0.0, "band_gap_with_spin_orbit_eV": 0.0, "magnetic_order": "none"}, "notes_on_the_results": {"notes": ["HSE06 with spin–orbit coupling wasn't run, since so plain a metal would have no gap with it either."]}, "run_times": {"this_property": ["HSE06 single point with band energies (8 atoms, 135 k-points, bands at 11 k-points): 36 s on 16 vCPUs (AMD EPYC)."]}}